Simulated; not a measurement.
{"property": "migration barrier of a dopant or an impurity", "host": "ZnSe", "host_structure": "zinc-blende", "guest": "As", "defect": "interstitial As", "charge": 1, "unpaired_electrons": 0, "choice_of_charge": "A rough first look in r²SCAN tried the charges +3, +1, 0 and −1. This one was taken as the lowest of those over part of the gap. It needn't be the stable one at a given Fermi level.", "definition": "The highest point of the lowest path that was found on which the guest can travel without end in at least one direction, counted from the defect's lowest form (a form is a relaxed local minimum), at a fixed charge and spin. As for diffusion in equilibrium, the path needn't pass through that form, though a guest that starts there has to get out of it first. The guest may take a host atom's site while that atom stays beside it (within 3.3 Å for the lowest form, unless the path has a lower one, and about 4.7 Å on the way, or 0.3 Å more in the larger cell). It leaves out the energy to form the defect, and any trapping at others.", "method": "Plane-wave PAW DFT in our DFT code, on the host's r²SCAN lattice, with the supercell fixed and all atoms free. Forms were relaxed from many starts and joined by climbing-image elastic bands, in r²SCAN at 420 eV, in 64 sites with 2×2×2 k-points. The search then went on from its low forms and hops in 128 sites with one mean-value k-point. In all it took 109 relaxations and 86 bands in r²SCAN. r²SCAN's barrier is from single points on the deciding structures, at 520 eV with 2×2×2 k-points. HSE06's adds to each of those the change from r²SCAN to HSE06 in the 64-site cell, where both relaxed the forms and the bands. HSE06 had no search of its own. The barrier has no spin polarisation. Single points at 420 eV, with the searches' k-points, then tested the lowest form and the highest saddle against r²SCAN's triplet and, if that lay under 2.5 eV above, against a start with opposite spins. Warnings about magnetism can come from those. A charged cell has a uniform background, and no correction, which would nearly cancel in a barrier. There is no zero-point, thermal, spin–orbit or added dispersion term.", "known_errors": "Against measured barriers of interstitials, r²SCAN missed 13 in covalent semiconductors, mostly silicon, by 0.11 eV on average (at worst 0.75 too low); 5 of H, Li and He in TiO₂, SnO₂ and In₂O₃ by 0.42 eV on average (at worst 1.15 too low); and 10 loosely measured ones, most in nitrides, by 0.43 eV on average (at worst 1.15 too low). HSE06 did about as well. None was of a halogen or in HfO₂, ZrO₂ or Al₂O₃, and a measured barrier can include trapping or be along a harder direction. The search can miss a lower form or path. A second one, with other random starts and twice the effort, moved 3 of 97 barriers by over 0.1 eV. VASP, on the same structures, came within 0.02 eV of 18 r²SCAN barriers of closed-shell defects in hosts with a gap, on average, and 0.11 at worst.", "migration_barrier_eV": {"r2SCAN": 0.7, "HSE06": 0.73}, "r2SCAN_barrier_is_for_travel": "in all three dimensions", "directions": {"about": "These are r²SCAN's as relaxed, and those by extent count from form A. Directions and planes are in the conventional cell, and stand for their equivalents, which together may span more dimensions than one path does. All but the lowest had a lighter search, and so are upper bounds.", "r2SCAN_barriers_by_extent_of_travel_eV": {"in all three dimensions": 0.64}}, "path": {"about": "Structures and energies here are r²SCAN's as relaxed, before the final single points, and energies count from form A. A letter stands for all of a form's copies by symmetry, and a hop may be taken either way. Up to five of the lowest forms are listed, with those on the path. Other atoms than those named may lie well off their sites.", "forms": {"A": {"r2SCAN_energy_eV": 0.0, "is": "As between the sites. Nearest to the guest are 1 Zn at 2.31 Å and 2 Se at 2.45 to 2.46 Å."}, "B": {"r2SCAN_energy_eV": 0.48, "is": "As 1.0 Å from a site of Se, with a displaced Se atom 2.2 Å from it. Nearest to the guest are 1 Se at 2.24 Å and 2 Zn at 2.39 to 2.43 Å."}, "C": {"r2SCAN_energy_eV": 0.51, "is": "As between the sites, with a displaced Se atom 2.3 Å from it. Nearest to the guest are 2 Se at 2.33 to 2.51 Å and 2 Zn at 2.40 to 2.48 Å."}, "D": {"r2SCAN_energy_eV": 0.52, "is": "As 0.7 Å from a site of Zn, with a displaced Zn atom 2.4 Å from it. Nearest to the guest are 1 Zn at 2.38 Å and 3 Se at 2.61 to 2.63 Å."}, "E": {"r2SCAN_energy_eV": 0.63, "is": "As between the sites. Nearest to the guest are 1 Se at 2.38 Å, 1 Zn at 2.40 Å, 2 Se at 2.71 to 2.80 Å and 1 Zn at 2.74 Å."}}, "hops": [{"hop": 1, "between": ["A", "C"], "largest_moves": "As by 1.7 Å, Zn by 1.1 Å and Se by 1.1 Å", "r2SCAN_energies_along_it_eV": [0.02, 0.25, 0.57, 0.6, 0.64, 0.58, 0.51], "is_the_highest": true}, {"hop": 2, "between": ["B", "C"], "largest_moves": "Se by 0.8 Å and As by 0.8 Å", "r2SCAN_energies_along_it_eV": [0.48, 0.54, 0.62, 0.56, 0.51]}, {"hop": 3, "between": ["A", "A"], "largest_moves": "As by 1.7 Å", "r2SCAN_energies_along_it_eV": [0.04, 0.15, 0.45, 0.53, 0.5, 0.39, 0.12, 0.04]}], "a_sequence_of_hops_that_repeats": [1, 2, 2, 1, 3], "at_the_highest_saddle": "Nearest to the guest are 1 Se at 2.36 Å, 1 Zn at 2.41 Å, 1 Se at 2.69 Å and 2 Zn at 2.75 to 2.87 Å."}, "r2SCAN_as_relaxed_by_sites_in_the_supercell_eV": {"64": 0.72, "128": 0.64, "64, for the larger cell's form and saddle": 0.72}, "structures": {"about": "The cells are the host's r²SCAN ones. The atoms are those within 4.5 Å of the guest, in Å from it, as r²SCAN relaxed them. The saddle needn't lie beside the lowest form.", "space_group": "F-43m (216)", "conventional_cell_ang": [[5.666, 0.0, 0.0], [0.0, 5.666, 0.0], [0.0, 0.0, 5.666]], "supercell_ang": [[0.0, 11.332, 11.332], [11.332, 0.0, 11.332], [11.332, 11.332, 0.0]], "lowest_form": ["As 0.00 0.00 0.00", "Zn -0.66 0.62 -2.12", "Se 0.82 2.19 0.75", "Se -2.20 -0.86 0.70", "Zn 2.26 0.59 2.03", "Zn -0.65 -2.31 2.01", "Zn 2.10 -2.17 -1.01", "Se 0.93 -1.02 -2.90", "Se 0.75 -0.81 3.36", "Se 3.54 -0.77 0.42", "Se 0.71 -3.61 0.42", "Se -2.25 2.19 -2.69", "Zn -0.81 3.56 1.97", "Zn -3.60 0.74 1.95", "Zn 2.13 3.45 -1.01", "Zn -3.50 -2.19 -1.04", "Se -2.13 2.06 3.35"], "highest_saddle": ["As 0.00 0.00 0.00", "Se -0.24 -1.64 -1.68", "Zn -2.17 0.60 0.84", "Se 1.98 -0.80 1.63", "Zn 1.04 0.63 -2.47", "Zn 0.82 -2.73 0.33", "Se -0.64 2.21 1.99", "Se 2.35 2.13 -1.06", "Zn 0.70 0.64 3.30", "Zn 0.84 3.44 0.41", "Zn 3.63 0.60 0.33", "Se -3.36 1.83 -0.93", "Se -3.57 -0.96 1.94", "Se -0.59 1.88 -3.79", "Se -0.68 -3.80 1.85", "Zn -2.29 -2.55 -2.58"]}, "warnings_in_any_run_including_those_set_aside": {"cutoff_below_recommended": "The cutoff of 420 eV is below the recommended 500 eV.", "barrier_in_doubt": "The path is highest at an end point, so it has no barrier, to the accuracy of force_tolerance.", "neb_end_point": "The last end point is roughly 0.006 eV above its minimum, with a residual force of 0.0962 eV/Å, so the barrier from this end point is underestimated.", "lost_moment": "An atom or the cell lost its initial magnetic moment."}, "run_times": ["a first look at one charge, with several r²SCAN relaxations side by side, in our DFT code (65 atoms): 1,097 s on 16 vCPUs (AMD EPYC).", "a stretch of the search, which is many r²SCAN relaxations and elastic bands, in our DFT code, 9 runs (65 to 129 atoms): 5,197 to 6,634 s each on 16 vCPUs (AMD EPYC).", "r²SCAN single point, in our DFT code, 2 runs (65 atoms): 79 to 81 s each on 16 vCPUs (AMD EPYC).", "r²SCAN single point, at the higher cutoff and on the finer mesh, in our DFT code, 5 runs (129 atoms): 202 to 243 s each on 16 vCPUs (AMD EPYC).", "relaxations in r²SCAN and then in HSE06, in our DFT code (65 atoms): 405 s on 16 vCPUs (AMD EPYC).", "elastic bands in r²SCAN and then in HSE06, with their ends' relaxations, in our DFT code, 4 runs (65 atoms): 1,752 to 3,905 s each on 16 vCPUs (AMD EPYC).", "HSE06 single point, in our DFT code (65 atoms): 276 s on 16 vCPUs (AMD EPYC).", "r²SCAN single points that test a closed shell against spin-polarised states, in our DFT code (129 atoms): 466 s on 16 vCPUs (AMD EPYC).", "r²SCAN and HSE06 single points that test a closed shell against spin-polarised states, in our DFT code, 2 runs (65 atoms): 2,330 to 2,481 s each on 16 vCPUs (AMD EPYC)."]}